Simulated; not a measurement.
{"formula": "Nb2Pd9Au", "space_group": "P4/mmm", "property": "Bader charges", "method": {"name": "r²SCAN, with Bader's analysis of the density", "program": "our DFT code", "known_error": "In our tests on over 100 crystals, our DFT code's and VASP's mean charges of an element differed by 0.01 e in the median, and by about 0.3 e at most, in perchlorates, where our DFT code's match a calculation with all the electrons."}, "notes": ["Sites are numbered by element in the order of the structure's list, and are given only where an element's atoms differ by 0.05 e or more.", "A Bader charge is not an oxidation state: in a salt it's usually smaller, and in an alloy it also counts how the atoms share the space.", "Our own script averages the atoms' charges, and gives any maximum of the density on a bond between two like atoms of a non-metal or metalloid to those atoms.", "Electrons between the atoms, as in an electride, count as an atom's unless the density has a maximum there.", "The values leave out spin–orbit coupling."], "structure": {"cell": {"a": 3.946, "c": 11.866}, "sites": [["Nb", "2g", 0, 0, 0.3262], ["Pd", "1c", 0.5, 0.5, 0], ["Pd", "2e", 0, 0.5, 0.5], ["Pd", "2h", 0.5, 0.5, 0.3388], ["Pd", "4i", 0, 0.5, 0.1754], ["Au", "1a", 0, 0, 0]], "relaxed_in": "r²SCAN", "starting_structure": "a calculated one from the Alexandria database"}, "values": {"mean_charges_e": {"Nb": 1.53, "Pd": -0.31, "Au": -0.25}, "charges_of_unlike_sites_e": {"Pd1": -0.01, "Pd2": -0.46, "Pd3": -0.44, "Pd4": -0.25}, "mean_basin_volumes_Å3": {"Nb": 12.7, "Pd": 15.7, "Au": 18.0}}, "ground_state": {"method": "r²SCAN", "program": "our DFT code", "energy_above_hull_meV_per_atom": 6, "magnetic_order": "none"}, "run_times": {"this_property": ["Our DFT code, r²SCAN single point with Bader charges (12 atoms, 486 k-points): 23 s on 4 vCPUs (AMD EPYC)."]}}